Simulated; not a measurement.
{"formula": "HfZn5", "space_group": "Cmmm", "property": "electric field gradients and quadrupole couplings", "method": {"name": "r²SCAN", "program": "dft", "known_error": "In our tests on 74 crystals, 83 quadrupole couplings of various elements lay typically 10% from the measured ones, and within 25% four times in five, though small ones can be far off."}, "notes": ["The gradients are for atoms at rest. Vzz is the tensor's principal value of largest size. A coupling is the size of eQVzz/h, for the isotope's tabulated quadrupole moment Q (Stone, IAEA, INDC(NDS)-0833, 2021). A site's number counts its element's sites in the structure's order.", "Spin–orbit coupling is left out, which can move the gradients at and beside Hf. In our tests it moved some heavy elements' by next to nothing, and Bi's in Bi₂Se₃ by over half."], "caution": "Some of these results are doubtful; see the notes after them.", "structure": {"cell": {"a": 3.991, "b": 11.304, "c": 4.085}, "sites": [["Hf", "2a", 0, 0, 0], ["Zn", "2c", 0.5, 0, 0.5], ["Zn", "4i", 0, 0.32, 0], ["Zn", "4j", 0, 0.1671, 0.5]], "relaxed_in": "r²SCAN", "starting_structure": "a calculated one from the Alexandria database"}, "values": {"sites": {"Hf": {"Vzz_1e21_V_per_m2": 3.9, "asymmetry": 0.06, "isotope": "177Hf", "quadrupole_coupling_size_MHz": 317, "highest_NQR_line_MHz": 68.0}, "Zn1": {"Vzz_1e21_V_per_m2": 5.61, "asymmetry": 0.23, "Vzz_axis": "along b", "isotope": "67Zn", "quadrupole_coupling_size_MHz": 16.5, "highest_NQR_line_MHz": 4.91}, "Zn2": {"Vzz_1e21_V_per_m2": 3.46, "asymmetry": 0.25, "Vzz_axis": "along c", "isotope": "67Zn", "quadrupole_coupling_size_MHz": 10.2, "highest_NQR_line_MHz": 3.03}, "Zn3": {"Vzz_1e21_V_per_m2": -2.21, "asymmetry": 0.61, "Vzz_axis": "along c", "isotope": "67Zn", "quadrupole_coupling_size_MHz": 6.51, "highest_NQR_line_MHz": 1.84}}}, "ground_state": {"method": "r²SCAN", "program": "dft", "energy_above_hull_meV_per_atom": 52, "magnetic_order": "none"}, "notes_on_the_results": {"notes": ["At Hf, a coarser mesh of k-points may change the gradient by up to a quarter, or by 0.04 × 10²¹ V/m² where it is small.", "The remaining notes are on the crystal's structure and ground state.", "Learned potentials relaxed some other structures of this formula and put them higher, and DFT didn't calculate them, so one may still be lower."]}, "run_times": {"this_property": ["r²SCAN single point with electric field gradients (6 atoms, 4,200 k-points): 17 s on 16 vCPUs (AMD EPYC).", "r²SCAN single point with electric field gradients (6 atoms, 2,112 k-points): 35 s on 4 vCPUs (AMD EPYC).", "Together these used 6.9 vCPU-minutes."]}}